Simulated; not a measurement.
{"formula": "BaV2O6·H2O", "space_group": "P2_12_12_1", "property": "relaxed structure and ground state", "method": {"name": "BEEF-vdW", "program": "VASP 6.6.1", "in_general": "The crystal is relaxed with density functional theory in VASP, a plane-wave PAW code, using BEEF-vdW, a nonlocal van der Waals functional that was trained on molecules, solids and surfaces, with spin. DFT starts from a learned potential's guess (PET-MAD or PET-OMat) where that lies near the starting structure, and from the starting structure too where the guess goes far. A few collinear magnetic orders are tried wherever a moment survives, and the relaxation keeps the starting symmetry unless such an order lowers it. All this is at 0 K, for perfectly ordered crystals, without zero-point energy, spin–orbit coupling or a Hubbard U. VASP gives the energies, forces and stresses, and our own optimiser moves the atoms and the cell, with the stress corrected for the finite cutoff."}, "values": {"volume_Å3_per_atom": 14.74, "density_g_per_cm3": 3.32, "formation_energy_eV_per_atom": -2.259, "band_gap_eV": 3.12, "least_direct_gap_eV": 3.18, "magnetic_order": "none"}, "structure": {"cell": {"a": 7.5, "b": 9.136, "c": 10.323}, "sites": [["Ba", "4a", 0.226, 0.1143, 0.4721], ["V", "4a", 0.0266, 0.7768, 0.6758], ["V", "4a", 0.2096, 0.5048, 0.4867], ["O", "4a", -0.0005, 0.2404, 0.6677], ["O", "4a", 0.0575, 0.6054, 0.5897], ["O", "4a", 0.0814, 0.3905, 0.4006], ["O", "4a", 0.0928, 0.8683, 0.3415], ["O", "4a", 0.1517, 0.5998, 0.0696], ["O", "4a", 0.1721, 0.3702, 0.8829], ["O", "4a", 0.2018, 0.8849, 0.6624], ["H", "4a", 0.0199, 0.8799, 0.2641], ["H", "4a", 0.1489, 0.7732, 0.3344]], "relaxed_in": "BEEF-vdW", "starting_structure": "one from the Crystallography Open Database (Avtamonova et al., Izvestiya Akademii Nauk SSSR, Neorganicheskie Materialy, 1988), to which we added H by geometry", "before_relaxation": {"space_group": "P2_12_12_1", "cell": {"a": 7.412, "b": 9.011, "c": 9.741}, "sites": [["Ba", "4a", 0.2448, 0.0999, 0.4794], ["V", "4a", 0.0343, 0.7667, 0.6771], ["V", "4a", 0.2296, 0.4954, 0.4953], ["O", "4a", 0.0089, 0.2387, 0.6584], ["O", "4a", 0.054, 0.5894, 0.5916], ["O", "4a", 0.118, 0.3785, 0.396], ["O", "4a", 0.125, 0.861, 0.321], ["O", "4a", 0.1341, 0.6052, 0.0925], ["O", "4a", 0.144, 0.3736, 0.8959], ["O", "4a", 0.2213, 0.8639, 0.6709], ["H", "4a", 0.0615, 0.8351, 0.2348], ["H", "4a", 0.1735, 0.7696, 0.3637]]}}, "notes_on_the_results": {"notes": ["Relaxed BaV₂O₆·H₂O: space group P2_12_12_1, 48 atoms in the primitive cell, 14.74 Å³ per atom, 3.32 g/cm³", "Neighbours: Ba has 10 O at 2.80 to 3.26 Å. V1 and V2 have 4 O at 1.65 to 1.82 Å [VO₄ tetrahedron, uneven bonds, angles 105 to 113°]. O1, O3 and O5 have 1 V at 1.65 to 1.67 Å and 2 Ba at 2.84 to 2.97 Å. O2 has 2 V at 1.81 and 1.82 Å (144° apart) and 1 Ba at 3.26 Å. O4 has 2 H at 0.97 Å (106° apart) and 1 Ba at 2.80 Å. O6 has 2 V at 1.80 and 1.82 Å (154° apart). O7 has 1 V at 1.65 Å and 2 Ba at 2.88 and 3.24 Å. H1 and H2 have 1 O at 0.97 Å, and face 1 O at 1.86 to 1.94 Å (O–H···O 152 to 169°). The shortest V–V distance is 3.45 Å and Ba–V 3.57 Å.", "DFT ends in this structure both from the starting structure and from a learned potential's guess.", "Formation energy: −2.259 eV per atom, from bcc Ba (space group Im-3m), bcc V (space group Im-3m), O₂ molecules and H₂ molecules.", "Magnetism: no moments survive from a start with parallel spins.", "Band gap (BEEF-vdW): 3.12 eV, indirect, from Γ to the zone-boundary point k = (0.5, 0.5, 0). The least direct gap is 3.18 eV, at Γ. Here k is in the reciprocal axes of the conventional cell."]}, "run_times": {"this_calculation": ["The learned potential PET-OMat, first guess at the structure, which DFT may not use (48 atoms): 13 s on 4 vCPUs (Intel Xeon).", "VASP, BEEF-vdW single point, 3 runs (48 atoms): from 7.1 min to 9.3 min (both of those: 8 k-points, spin-polarised, light settings) on 32 vCPUs, summing to 24 min.", "The learned potential PET-OMat, finite-difference Hessian to precondition DFT's relaxation, 2 runs (48 atoms): 16 to 22 s each on 4 vCPUs.", "VASP, BEEF-vdW relaxation, 2 runs (48 atoms, 8 k-points): 15 min (4 steps) and 51 min (15 steps) on 32 vCPUs (AMD EPYC).", "VASP, BEEF-vdW single point with band energies (48 atoms, 3×3×3 k-mesh, bands at 93 k-points): 54 min on 32 vCPUs (AMD EPYC).", "Together these used 77 vCPU-hours."]}}